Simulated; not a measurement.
{"formula": "WO3", "space_group": "Pbcn", "property": "point defect", "of": {"defect": "interstitial Li"}, "method": {"name": "HSE06 supercell at one k-point, with the atoms held where r²SCAN left them after a search in PBEsol, and corrected for its size", "program": "VASP 6.6.1, with our DFT code for the band gap and the permittivities, and pydefect 0.10.1 for the correction", "known_error": "This sort of defect wasn't checked systematically, but donors' levels deeper than 0.1 eV were 0.3 eV from measured ones on average, and anion vacancies' 0.5 eV."}, "notes": ["Charges from +1 to −1 were calculated, in a supercell of 64 atoms whose images lie 10.5 Å apart. There, at one mean-value k-point, away from Γ, VASP relaxed eight defect structures with PBEsol, and then, with r²SCAN, the best at each charge that the defect held. A relaxation stops, often at its first step in the second functional, once it is predicted to gain under 4 meV more in the first or 8 meV in the second, and that gain is counted. One that runs out of steps may have up to 50 meV left. The size correction (after Kumagai and Oba) uses a static permittivity of 11 to over 200 by axis.", "Only its likeliest places were calculated, so a lower one may have been missed. Only the nearest neighbours are listed, so longer bonds may be left out.", "A shallow level's depth isn't the hybrid's own, since the model takes its mass and permittivity from the study in r²SCAN. In such a compound of W, HSE06's gap may be too wide as well as too narrow, and the levels' depths err with it.", "The remaining notes are on the crystal's structure and ground state.", "A measured crystal that otherwise matches it is reported with a distortion to a lower symmetry, which the calculated one lacks.", "The gap in r²SCAN is typically 20 to 30% too narrow, by our tests."], "caution": "Some of these results are doubtful; see the notes after them.", "structure": {"cell": {"a": 7.338, "b": 7.769, "c": 7.58}, "sites": [["W", "8d", 0.2482, 0.2181, 0.0279], ["O", "8d", 0.0004, 0.2206, 0.9655], ["O", "8d", 0.2144, 0.2424, 0.2594], ["O", "8d", 0.2181, 0.4948, 0.0122]], "relaxed_in": "r²SCAN", "starting_structure": "a calculated one from the Materials Project"}, "values": {"host_band_gap_eV": 2.88, "stable_charges": [1, 0], "transition_levels": [{"charges": "+1/0", "above_valence_band_eV": 2.88, "below_conduction_band_eV": 0.0, "kind": "shallow donor"}]}, "ground_state": {"method": "r²SCAN", "program": "our DFT code", "energy_above_hull_meV_per_atom": 0, "magnetic_order": "none"}, "notes_on_the_results": {"notes": ["VASP then ran HSE06 on two of the defect's structures and on the perfect cell, with the atoms held. Those are the states that were stable in r²SCAN or might become so, and the hybrid hasn't tested any other charge. The valence-band top is the perfect cell's highest level, moved by r²SCAN's step from its k-point to the true top, and the gap of 2.9 eV is HSE06's by our DFT code. These values leave out spin–orbit coupling, which narrows the ground state's gap by 0.07 eV.", "As the Fermi level rises through the gap, the defect's charge goes from +1 to 0. (+1/0) is shallow: no deeper state of its electron was found, and a hydrogen-like model with a calculated band mass of 0.42 free-electron masses binds it by under 0.01 eV. No negative state was found to be stable in the gap.", "Counting from the valence-band top, the study from r²SCAN's energies, in the same gap, has (+1/0) shallow, under 0.01 eV from the conduction-band bottom by a hydrogen-like model.", "At a charge of +1, it has 5 O at 2.14 to 2.40 Å.", "In HSE06 some of the charge is in a band at a charge of 0, so that state is left out.", "These further numbers aren't settled. A state at a charge of 0 isn't counted, since some of the charge is in a band. If it is counted, then by HSE06's own states, at +1 and 0, (+1/0) lies 0.12 eV inside the conduction band. The energy of so spread an electron depends on the cell. At its one k-point, the perfect crystal's lowest empty level lies 0.31 eV above the conduction-band bottom, and the electron gains up to 0.15 eV by exchange with itself."]}, "run_times": {"this_property": ["Our DFT code, HSE06 single point (32 atoms, 3×3×3 k-mesh): 70 s on 16 vCPUs (AMD EPYC).", "Our DFT code, r²SCAN single point with band energies (32 atoms, 54 k-points, bands at 4 k-points): 9 s on 16 vCPUs (AMD EPYC).", "Our DFT code, r²SCAN DFPT Γ-point phonons, permittivity and Born charges with their ground state (32 atoms, 36 k-points, further k-points of its own for the field's response): 3.5 min on 16 vCPUs (AMD EPYC).", "Our DFT code, r²SCAN DFPT Γ-point phonons with their ground state (32 atoms, 128 k-points): 3.9 min on 16 vCPUs (AMD EPYC).", "pydefect, finite-size charge corrections, 12 runs: 2 to 3 s each on 4 vCPUs, summing to 25 s.", "Its runs, timed or not, include those on the perfect crystal, and the semilocal search for the defect's structures."]}}